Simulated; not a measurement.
{"formula": "Sc6TeO12", "space_group": "R-3", "property": "point defect", "of": {"defect": "F on O's site", "site": ["O", "18f", 0.0252, 0.2182, 0.3959]}, "method": {"name": "r²SCAN supercell at one k-point, searched from several starting structures in PBEsol, corrected for its size, and set against HSE06's band edges", "program": "VASP 6.6.1, with our DFT code for the band edges and the permittivity, and pydefect 0.10.1 for the correction"}, "notes": ["Charges from +1 to −1 were calculated, in a supercell of 114 atoms whose images lie 11.1 Å apart. There, at one mean-value k-point, away from Γ, VASP relaxed twelve defect structures with PBEsol, and then, with r²SCAN, the best at each charge that the defect held. A relaxation stops, often at its first step in the second functional, once it is predicted to gain under 4 meV more in the first or 8 meV in the second, and that gain is counted. One that runs out of steps may have up to 50 meV left. The size correction (after Kumagai and Oba) uses a static permittivity of 17.1 to 18.2 by axis. Of two sites it is on the one that is lowest at a charge of +1, by 0.56 eV in PBEsol. Its other charges were started only there, and on another site its levels may differ.", "Only the nearest neighbours are listed, so longer bonds may be left out.", "The remaining notes are on the crystal's structure and ground state.", "The gap in r²SCAN is typically 20 to 30% too narrow, by our tests."], "caution": "Some of these results are doubtful; see the notes after them.", "values": {"stable_charges": null, "transition_levels": null, "formation_energy_with_fermi_level_at_valence_band_top_eV": null, "formation_energy_with_fermi_level_in_mid_gap_eV": null}, "structure": {"cell": {"a": 9.253, "c": 8.734}, "sites": [["Sc", "18f", 0.0342, 0.2491, 0.64], ["Te", "3a", 0, 0, 0], ["O", "18f", 0.0252, 0.2182, 0.3959], ["O", "18f", 0.0286, 0.1881, 0.8821]], "relaxed_in": "r²SCAN", "starting_structure": "a calculated one from the Materials Cloud three-dimensional crystals database, as copied in the data set Massive Atomic Diversity"}, "ground_state": {"method": "r²SCAN", "program": "our DFT code", "energy_above_hull_meV_per_atom": 0, "magnetic_order": "none"}, "notes_on_the_results": {"notes": ["The band edges are HSE06's, by our DFT code, 5.4 eV apart. Aligned by the mean electrostatic potential, HSE06's valence-band top lies 0.71 eV below r²SCAN's, and its conduction-band bottom 0.44 eV above r²SCAN's, whose gap is 4.26 eV with the supercell's settings. These values leave out spin–orbit coupling, which hardly changes the ground state's gap. Unless it is said below, a deep level stays put while those edges move, so its depth changes by that edge's shift.", "The defect's levels aren't settled, since at a charge of −1 a run didn't finish or didn't settle.", "The study goes on without counting those runs of the defect, so none of the numbers below is settled. As the Fermi level rises through the gap, the defect's charge goes from +1 to −1. (+1/−1) lies 3.85 eV above the valence-band top and 1.56 eV below the conduction-band bottom. It takes more than one electron at once (negative U), and there the charge 0 lies 0.11 eV higher with its electron self-trapped (and its self-interaction taken out). A missing state could only deepen the donor level.", "At a charge of +1, it has 4 Sc at 2.12 to 2.36 Å, where O had 4 Sc at 2.04 to 2.15 Å. At a charge of −1, it has 3 Sc at 2.07 to 2.22 Å, where O had 4 Sc at 2.04 to 2.15 Å (of which 1 Sc is now 2.62 Å away), and lies 0.3 Å off the site.", "Formation energy, not settled: 0.27 eV with the Fermi level in mid-gap (−2.43 eV at the valence-band top and −0.14 eV at the conduction-band bottom), under the conditions of growth that favour the defect most, with chemical potentials, counted from the elements at 0 K, of −3.35 eV for F and −1.67 eV for O, in equilibrium with elemental Te and solid ScOF from the Materials Project. Where the energy is below zero, the defect would form until it had moved the Fermi level.", "At a charge of 0 the defect can capture a hole from the valence-band top, which frees 3.96 eV. Its luminescence isn't settled, since its levels aren't, so these numbers are only for information. The atoms then move, by 2.2 amu^½ Å in mass-weighted distance, and give 1.58 eV to phonons, so the emission peaks at 2.38 eV. Of that relaxation, 0.28 eV is the correction for the cell's size, mostly for the ions' polarisation beyond it. The motion and its forces are only those within the cell. By the forces that set off that motion, the phonons' mean energy is 66 meV, and so the Huang–Rhys factor is 24. That makes the band 0.76 eV wide at half its height in the cold, and 0.82 eV at 300 K. The two states' parabolas cross 0.90 eV up, which is the classical barrier to capture without light. Any error in HSE06's gap passes into these energies. This capture is at the level (+1/0), 3.96 eV above the valence-band top and 1.45 eV below the conduction-band bottom. That isn't among the levels above, since the state at a charge of 0 misses being stable by 0.11 eV where it comes nearest. In that state the electron traps itself. 27% of its orbital is on one Te, with 54% in all on five O nearby. The Te's 6 bonds to O, of 1.92 Å, lengthen by between 0.04 and 0.20 Å.", "At a charge of −1 at least one starting structure didn't settle, or rearranged the whole cell, and is left out."], "on_the_method": {"known_error": "Twenty donors' levels were 0.15 eV from measured ones on average, but the seven deeper than 0.1 eV were 0.4 off and the worst 1.4; formation energies were 0.5 eV off for Schottky and Frenkel pairs, nearly all in halides, and a like calculation of neutral oxygen vacancies was 0.8 eV off."}}, "run_times": {"this_property": ["Our DFT code, HSE06 single point with band energies (19 atoms, 3×3×3 k-mesh, bands at 5 k-points): 76 s on 16 vCPUs (AMD EPYC).", "Our DFT code, r²SCAN single point with band energies (19 atoms, 100 k-points, bands at 4 k-points): 11 s on 4 vCPUs (AMD EPYC).", "Our DFT code, r²SCAN DFPT Γ-point phonons, permittivity and Born charges with their ground state (19 atoms, 54 k-points, further k-points of its own for the field's response): 33 s on 16 vCPUs (AMD EPYC).", "pydefect, finite-size charge corrections, 17 runs: 2 to 4 s each on 4 vCPUs, summing to 46 s.", "Its runs, timed or not, include those on the perfect crystal, and any on an element, but not those behind its hull of competing phases."]}}